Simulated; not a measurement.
{"formula": "Nb3B2As", "space_group": "P6_3/mmc", "property": "orbital make-up of the electronic states", "method": {"name": "r²SCAN, with Löwdin's projections of the states", "program": "our DFT code", "known_error": "In our tests on 61 crystals, our DFT code and VASP agreed within 0.05 eV on a centre and 1 point on a share nine times in ten, but another choice of orbitals often changes a share by 10 to 60% of itself, and typically moves a centre by 0.1 eV, or by 0.3 for an early metal's d and 0.7 for a metal's p."}, "notes": ["Our DFT code projects the states on free atoms' orbitals, made orthogonal by Löwdin's method, and our own script averages over energy, so counts and shares are approximate.", "A shell's centre is the mean energy of the middle 80% of its filled states, over all its element's atoms, and its marks are the means around their 10% and 90% points. Its count includes its share of the bonds, so a formally empty shell has one too.", "Energies are from the Fermi level, and states are counted down to −17 eV. A shell may have gaps between its marks, so its centre is a mean and needn't be a level. Weight in a distant band can pull a mark far out, and the centre too.", "Densities of states are of both spins, and are converged to about 5%, except beside narrow peaks and in dips. Those at the Fermi level are averaged over about 0.1 eV, so beside a steep edge they take in its tail.", "The rest of the states lies in shells that aren't named, such as most elements' outer s, or in no orbital, as between the atoms. Most metals' empty p shells aren't projected on, so their neighbours' counts and shares take in part of that weight."], "values": {"filled_shells": {"Nb 4d": {"electrons_per_atom": 4.1, "centre_eV": -3.11, "lower_mark_eV": -6.8, "upper_mark_eV": -0.9}, "B 2p": {"electrons_per_atom": 2.4, "centre_eV": -2.94, "lower_mark_eV": -5.0, "upper_mark_eV": -1.6}, "As 4s": {"electrons_per_atom": 1.5, "centre_eV": -11.72, "lower_mark_eV": -12.8, "upper_mark_eV": -8.4}, "As 4p": {"electrons_per_atom": 3.5, "centre_eV": -3.78, "lower_mark_eV": -5.9, "upper_mark_eV": -1.5}}, "states_at_the_fermi_level_per_eV_per_atom": 0.22, "mean_states_per_eV_per_atom_in_ranges_from_the_fermi_level": {"−1.5 to 0 eV": 0.29, "−0.3 to 0 eV": 0.27, "0 to 0.3 eV": 0.22, "0 to 1.5 eV": 0.38}, "shares_at_the_fermi_level_percent": {"Nb 4d": 67, "B 2p": 17, "As 4p": 12, "As 4s": 1, "the rest": 3}, "states_at_the_fermi_level_per_eV_per_atom_of_its_element": {"Nb 4d": 0.3, "B 2p": 0.11, "As 4s": 0.013, "As 4p": 0.16}}, "structure": {"cell": {"a": 3.35, "c": 17.283}, "sites": [["Nb", "2a", 0, 0, 0], ["Nb", "4f", "1/3", "2/3", 0.1448], ["B", "4f", "1/3", "2/3", 0.576], ["As", "2b", 0, 0, 0.25]], "relaxed_in": "r²SCAN", "starting_structure": "a calculated one from the Open Quantum Materials Database"}, "ground_state": {"method": "r²SCAN", "program": "our DFT code", "energy_above_hull_meV_per_atom": 87, "magnetic_order": "none"}, "notes_on_the_results": {"notes": ["Within 1.5 eV of the Fermi level the density of states, per eV and atom and averaged over about 0.1 eV, is highest (0.53) at +0.90 eV. Within 1.5 eV of the Fermi level it is lowest (0.18) at −1.35 eV."]}, "run_times": {"this_property": ["Our DFT code, r²SCAN single point with density of states (12 atoms, 432 k-points, 2,116-point k-mesh for the density of states): 9 s on 16 vCPUs (AMD EPYC)."]}}